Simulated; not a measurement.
{"material": "amorphous HfAl₂O₅", "defect": "Zr in place of Al", "method": "These results are calculated by density functional theory, in the hybrid HSE06 unless a key names another functional. The film is modelled by 6 periodic cells, with no surface, which were chosen from 8 for a low energy and a wide gap. First the learned potential PET-MAD-S 1.6 quenched them from the melt at about 70 K/ps, with springs to keep hot anions from pairing. r²SCAN then aged each by keeping whichever of over 100 local disturbances lowered it, and r²SCAN+rVV10 relaxed it to zero stress. Plain r²SCAN then relaxed its atoms once more. Each site is a random Al atom of a cell. The film only relaxes about the defect, and isn't melted or annealed with it, so an impurity that was there during growth may be bonded otherwise. Our plane-wave PAW DFT code relaxed each charge at fixed volume and spin, first in r²SCAN (500 eV) from distorted starts and from the neighbouring charges' structures, and then in HSE06 (450 eV) from the best of those, at the k-point (¼, ¼, ¼), with Γ too for the band edges. Spin–orbit coupling and zero-point motion are left out. Charged cells have Kumagai and Oba's correction, and vertical levels that of Gake et al., both in our own code, with the film's dielectric constants from perturbation theory in r²SCAN, at Γ in one to three of its cells.", "known_error": "In our tests, mostly on vacancies, H and main-group guests in oxides and nitrides, a site's thermodynamic level in HSE06 moved by 0.05 eV in VASP at the same structures (root mean square), by 0.2 in a cell four times as large, and by 0.2 with 60% more starts, which moved a mean of six sites by 0.1. Most hardly moved, and a few by 1 eV or more. Those starts moved HSE06's vertical levels by 0.4 eV, and formation energies in both HSE06 and r²SCAN by 0.2, apart from two sites in Si₃N₄. Where we compared them, HSE06's gaps of such cells lay from about 1.5 eV under measured ones (SiO₂ and AlN) to about 1 over (Nb₂O₅), so whether a level near an edge is in a real film's gap isn't settled.", "check_against_measurements": "In HSE06, eleven vertical levels in amorphous oxides were 0.9 eV from measured absorption, photoemission and detrapping energies (root mean square), which misses our bar of 0.6, though an absorption also has the attraction that these leave out. The error in a change was 1.2 eV, against 2.1 for predicting none. HSE06's thermodynamic levels in two silicate glasses failed against redox potentials in melts: under 80% of pairs were in order, and changes were worse than predicting none. A melt compensates each charge and these cells don't, and the errors follow the defect's charge, by about 1 eV for each unit.", "definitions": "A level is the Fermi level at which two relaxed charges are equal in energy, whatever barrier lies between them. A vertical level keeps the atoms of its first charge, and has no attraction between electron and hole. Each method's edges are its own highest filled and lowest empty levels of the same cell with nothing added. They can be tail states, and they and the film's own traps can lie on the miscoordinated atoms that a fast quench leaves. U is the level at which a charge gains an electron less that at which it loses one. It is given only at sites where every carrier is on or beside the defect, and the spin on the Zr changes in both steps with no bond between anions made or broken, so its mean needn't be the difference of the mean levels. A carrier counts as spread if under about half of it lies in a sphere of 15 atoms' volume. So small a cell can't hold a shallow, hydrogen-like state. A state with no unpaired electron is spin-restricted. Each method has its own state of each charge, which is the lowest that it found, except that one with a spread carrier has to be 0.7 eV lower to count, and one with a carrier trapped elsewhere 0.5 eV. Charges that weren't tried can be lower, as the film itself can trap further carriers. A bond is any contact within 0.45 Å of the covalent radii's sum that no third atom bridges at over 80°. Formation energies have the Fermi level at the method's own valence edge, and exchange atoms with ω-Zr and fcc Al. They leave out what the glass itself gained, where undoing the defect shows a gain. If the Zr held all the change, its formal valence would be the charge plus 3. An atom's spin or share is that in its Voronoi cell.", "charges_tried": ["+1", "0", "−1"], "site": "1 of 6", "place_angstrom": [5.67, 1.06, 7.17], "bonds_of_the_Al_that_was_there_in_r2scan": "O at 1.74, O at 1.77, O at 1.79, O at 1.82, O at 2.09 Å", "the_host_cells_atoms_by_number_of_bonds_in_r2scan": {"Al": {"4": 7, "5": 19, "6": 2}, "Hf": {"5": 1, "6": 4, "7": 8, "8": 1}, "O": {"2": 2, "3": 48, "4": 20}}, "structure_before_relaxing_made_from_the_r2scan_host": {"lattice_angstrom": [[10.701, 0.429, -0.087], [0.432, 10.55, 0.058], [-0.091, 0.06, 11.03]], "positions_angstrom": {"Al1": [8.18, 1.33, 3.96], "Al2": [1.84, 8.14, 5.42], "Al3": [6.03, 7.65, 1.26], "Al4": [7.5, 6.1, 3.25], "Al5": [4.05, 1.26, 1.24], "Al6": [1.04, 1.0, 4.58], "Al7": [5.02, 3.07, 10.17], "Al8": [3.54, 5.79, 11.49], "Al9": [9.41, 4.62, 0.32], "Al10": [4.93, 4.91, 3.36], "Al11": [7.87, 7.43, 9.69], "Al12": [9.04, 1.75, 6.68], "Al13": [6.92, 3.25, 7.72], "Al14": [5.75, 8.58, 8.24], "Al15": [3.57, 0.97, 8.9], "Al16": [7.53, 7.32, 6.59], "Al17": [1.52, 2.68, 6.97], "Al18": [4.56, 9.72, 5.93], "Al19": [3.55, 9.8, 3.42], "Al20": [8.38, 9.15, 2.15], "Al21": [6.75, 5.09, 10.49], "Al22": [5.56, 7.41, 4.66], "Al23": [1.27, 4.99, 5.55], "Al24": [7.17, 3.0, 2.05], "Al25": [10.53, 2.21, 2.16], "Al26": [9.54, 9.46, 4.95], "Al27": [5.02, 1.67, 4.08], "Hf28": [1.59, 10.29, 7.63], "Hf29": [3.28, 8.94, -0.15], "Hf30": [6.68, 10.73, 10.71], "Hf31": [8.6, 4.65, 5.59], "Hf32": [10.26, 10.85, 10.45], "Hf33": [10.01, 4.77, 8.39], "Hf34": [0.98, 8.99, 2.26], "Hf35": [10.34, 6.63, 2.71], "Hf36": [1.98, 3.88, 2.41], "Hf37": [4.54, 4.37, 6.23], "Hf38": [2.85, 7.07, 8.22], "Hf39": [10.35, 7.93, 7.48], "Hf40": [1.39, 2.87, 10.62], "Hf41": [0.49, 6.99, 10.68], "O42": [7.77, 4.12, 0.75], "O43": [2.21, -0.12, 9.38], "O44": [5.91, 6.91, 2.87], "O45": [2.28, 8.47, 3.8], "O46": [3.92, 5.57, 7.66], "O47": [8.78, 2.19, 2.43], "O48": [4.36, 7.45, 0.81], "O49": [1.09, 3.23, 8.57], "O50": [11.25, 6.41, 8.71], "O51": [6.91, 9.18, 9.52], "O52": [6.84, 9.27, 1.28], "O53": [7.34, 1.5, 7.35], "O54": [7.25, 6.62, 4.98], "O55": [9.96, 6.26, 0.68], "O56": [0.4, 1.39, 6.24], "O57": [4.9, 4.82, 10.82], "O58": [1.22, 8.4, 8.51], "O59": [2.63, 2.28, 1.32], "O60": [0.47, 9.01, 6.15], "O61": [5.11, 2.75, 7.21], "O62": [5.61, 2.14, 0.77], "O63": [2.95, 10.68, 4.95], "O64": [8.56, 2.8, 5.08], "O65": [6.7, 4.52, 6.45], "O66": [4.15, 0.7, 2.89], "O67": [4.6, 5.9, 4.83], "O68": [1.1, 2.42, 3.57], "O69": [1.18, 7.02, 1.69], "O70": [2.02, 4.62, 0.33], "O71": [8.42, 10.05, 3.61], "O72": [3.07, 8.68, 6.64], "O73": [6.48, 3.74, 9.33], "O74": [4.26, 8.16, 9.1], "O75": [5.04, 10.22, 7.71], "O76": [9.79, 9.53, 1.17], "O77": [8.03, 0.95, 10.65], "O78": [5.19, 0.65, 5.5], "O79": [3.66, 5.06, 2.17], "O80": [6.91, 6.78, 0.01], "O81": [4.58, 10.53, 11.15], "O82": [8.78, 3.42, 7.53], "O83": [1.17, 5.21, 3.82], "O84": [10.11, 3.74, 10.13], "O85": [3.32, 2.5, 9.88], "O86": [9.06, 6.25, 7.04], "O87": [5.36, 1.34, 9.22], "O88": [10.69, 4.52, 6.23], "O89": [0.11, 0.19, 3.27], "O90": [10.96, 1.52, 0.46], "O91": [6.58, 1.87, 3.36], "O92": [1.4, 6.61, 6.29], "O93": [8.47, 5.59, 9.7], "O94": [8.94, 0.54, 5.42], "O95": [8.76, 8.59, 6.32], "O96": [2.52, 6.86, 10.29], "O97": [2.85, 9.69, 1.76], "O98": [2.57, 1.3, 7.43], "O99": [10.47, 8.35, 3.78], "O100": [6.9, 7.16, 8.23], "O101": [4.43, 3.36, 4.22], "O102": [6.62, 4.52, 2.99], "O103": [9.51, 8.24, 9.44], "O104": [2.5, 3.84, 6.05], "O105": [8.4, 7.4, 2.43], "O106": [5.84, 8.25, 6.37], "O107": [10.1, 0.73, 8.36], "O108": [1.08, 8.97, 11.05], "O109": [10.76, 3.94, 1.51], "O110": [9.09, 5.32, 3.73], "O111": [4.79, 8.92, 4.29], "Zr112": [5.67, 1.06, 7.17]}}, "gap_in_hse06_ev": 5.98, "gap_in_r2scan_ev": 4.72, "levels": [{"charges": "+1/0", "above_valence_edge_in_hse06_ev": 4.64, "below_conduction_edge_in_hse06_ev": 1.33, "above_valence_edge_in_r2scan_ev": 3.73}, {"charges": "0/−1", "above_valence_edge_in_hse06_ev": 5.26, "below_conduction_edge_in_hse06_ev": 0.72, "above_valence_edge_in_r2scan_ev": 4.36, "notes_on_hse06": ["Here a carrier lies mainly on the film's atoms beyond the defect's first neighbours at charge −1, in a trap that the film has anyway or that the defect made."]}], "vertical_levels": [{"from_charge": "+1", "to_charge": "0", "above_valence_edge_in_hse06_ev": 5.89, "below_conduction_edge_in_hse06_ev": 0.09}, {"from_charge": "0", "to_charge": "+1", "above_valence_edge_in_hse06_ev": 3.38, "below_conduction_edge_in_hse06_ev": 2.6}], "states_in_hse06": [{"charge": "+1", "unpaired_electrons": 0, "lowest_of_the_charges_tried_at_fermi_levels": "below 4.64 eV", "formation_energy_in_r2scan_ev": -3.13, "correction_included_in_hse06_ev": 0.34, "bonds_of_the_added_Zr": "O at 1.94, O at 2.01, O at 2.12, O at 2.14, O at 2.27, O at 2.36 Å", "other_minima": [{"uncorrected_energy_over_this_in_hse06_ev": 0.64, "unpaired_electrons": 0}], "unpaired_electrons_tried_in_either_method": [0], "starts": {"HSE06": 2, "r²SCAN": 9}, "largest_force_ev_per_angstrom": 0.023, "relaxed_positions_of_atoms_that_moved_over_0.15_angstrom": {"Al13": [6.77, 3.09, 7.74], "Al14": [5.6, 8.52, 8.3], "Al15": [4.17, 1.46, 8.26], "Al16": [7.44, 7.18, 6.75], "Al18": [4.29, 10.01, 5.99], "Al25": [10.37, 2.51, 2.08], "Al26": [9.9, 9.71, 4.61], "Hf28": [1.53, 10.37, 7.81], "Hf32": [10.45, 10.89, 10.47], "Hf35": [10.31, 6.45, 2.65], "Hf38": [2.7, 7.02, 8.25], "Hf40": [1.54, 2.55, 10.4], "O43": [1.43, 0.44, 9.66], "O44": [5.92, 7.07, 2.95], "O46": [3.93, 5.71, 7.59], "O49": [1.07, 3.13, 8.46], "O51": [6.93, 9.2, 9.34], "O60": [0.32, 8.95, 6.13], "O61": [4.96, 2.72, 7.27], "O63": [3.01, 10.84, 4.86], "O64": [8.76, 2.66, 5.09], "O65": [6.66, 4.33, 6.38], "O68": [1.0, 2.24, 3.36], "O70": [2.04, 4.47, 0.31], "O72": [2.93, 8.88, 6.7], "O74": [4.04, 8.35, 9.08], "O75": [5.15, 10.3, 7.65], "O77": [8.15, 0.84, 10.6], "O78": [5.33, 0.56, 5.36], "O84": [10.3, 3.82, 10.19], "O85": [3.45, 2.57, 9.64], "O87": [5.56, 1.47, 9.39], "O89": [-0.12, -0.13, 3.7], "O90": [10.87, 1.63, 0.62], "O94": [8.54, 0.37, 5.56], "O95": [8.47, 8.68, 6.77], "O100": [6.7, 6.99, 8.36], "O106": [5.96, 8.33, 6.48], "O107": [9.9, 0.71, 8.2], "O109": [10.57, 4.26, 1.69], "O111": [4.7, 8.95, 4.51], "Zr112": [6.75, -0.2, 6.57]}}, {"charge": "0", "unpaired_electrons": 1, "carriers": "on or beside the defect", "lowest_of_the_charges_tried_at_fermi_levels": "above 4.64 eV and below 5.26 eV", "formation_energy_in_r2scan_ev": 0.61, "bonds_of_the_added_Zr": "O at 1.99, O at 2.10, O at 2.19, O at 2.25, O at 2.36, O at 2.38 Å", "atoms_with_most_spin": [{"atom": "Zr112", "spin": 0.66}], "other_minima": [{"uncorrected_energy_over_this_in_hse06_ev": 1.03, "unpaired_electrons": 1, "carriers": "some trapped elsewhere in the film"}], "unpaired_electrons_tried_in_either_method": [1], "starts": {"HSE06": 6, "r²SCAN": 13}, "largest_force_ev_per_angstrom": 0.029, "relaxed_positions_of_atoms_that_moved_over_0.15_angstrom": {"Al13": [6.76, 3.07, 7.73], "Al15": [4.21, 1.42, 8.25], "Al18": [4.23, 10.12, 6.0], "Al25": [10.36, 2.51, 2.05], "Al26": [9.9, 9.65, 4.69], "Hf28": [1.52, 10.37, 7.79], "Hf32": [10.44, 10.87, 10.46], "Hf34": [1.02, 8.84, 2.31], "Hf35": [10.31, 6.45, 2.64], "Hf36": [1.98, 3.87, 2.25], "Hf40": [1.54, 2.52, 10.37], "O43": [1.44, 0.43, 9.65], "O44": [5.91, 7.04, 2.96], "O46": [3.95, 5.71, 7.58], "O49": [1.09, 3.11, 8.44], "O55": [9.89, 6.38, 0.59], "O61": [4.93, 2.77, 7.33], "O63": [2.91, 10.78, 4.84], "O64": [8.75, 2.72, 5.07], "O65": [6.65, 4.31, 6.38], "O68": [0.98, 2.23, 3.35], "O72": [2.99, 8.85, 6.71], "O74": [4.15, 8.36, 9.08], "O75": [5.18, 10.29, 7.64], "O77": [8.16, 0.85, 10.63], "O78": [5.09, 0.73, 5.41], "O84": [10.32, 3.84, 10.17], "O85": [3.46, 2.53, 9.65], "O87": [5.59, 1.45, 9.4], "O89": [-0.13, -0.19, 3.68], "O90": [10.87, 1.64, 0.59], "O94": [8.72, 0.44, 5.55], "O95": [8.64, 8.66, 6.47], "O98": [2.65, 1.17, 7.32], "O99": [10.49, 8.21, 3.73], "O106": [6.04, 8.32, 6.39], "O107": [9.9, 0.73, 8.22], "O109": [10.57, 4.26, 1.67], "O111": [4.72, 9.0, 4.51], "Zr112": [6.76, -0.17, 6.31]}}, {"charge": "−1", "unpaired_electrons": 2, "carriers": "some trapped elsewhere in the film", "lowest_of_the_charges_tried_at_fermi_levels": "above 5.26 eV", "formation_energy_in_r2scan_ev": 4.96, "correction_included_in_hse06_ev": -0.07, "bonds_of_the_added_Zr": "O at 2.00, O at 2.10, O at 2.17, O at 2.29, O at 2.33, O at 2.40 Å", "atoms_with_most_spin": [{"atom": "Zr112", "spin": 0.66}, {"atom": "Hf36", "spin": 0.38, "from_the_added_atom_angstrom": 7.5, "bonds": "O at 2.08, O at 2.11, O at 2.13, O at 2.17, O at 2.20, O at 2.28 Å"}, {"atom": "Hf40", "spin": 0.24, "from_the_added_atom_angstrom": 7.3, "bonds": "O at 2.09, O at 2.10, O at 2.12, O at 2.14, O at 2.15, O at 2.31, O at 2.70 Å"}], "other_minima": [{"uncorrected_energy_over_this_in_hse06_ev": 0.54, "unpaired_electrons": 0, "carriers": "on or beside the defect"}, {"uncorrected_energy_over_this_in_hse06_ev": 1.53, "unpaired_electrons": 0}, {"uncorrected_energy_over_this_in_hse06_ev": 1.62, "unpaired_electrons": 2}], "unpaired_electrons_tried_in_either_method": [0, 2], "starts": {"HSE06": 7, "r²SCAN": 15}, "largest_force_ev_per_angstrom": 0.028, "relaxed_positions_of_atoms_that_moved_over_0.15_angstrom": {"Al6": [0.88, 0.95, 4.5], "Al9": [9.34, 4.79, 0.24], "Al13": [6.76, 3.04, 7.73], "Al15": [4.19, 1.44, 8.27], "Al18": [4.22, 10.14, 5.99], "Al25": [10.35, 2.57, 1.95], "Al26": [9.87, 9.6, 4.74], "Hf28": [1.57, 10.32, 7.8], "Hf32": [10.45, 10.85, 10.46], "Hf34": [0.99, 8.82, 2.32], "Hf35": [10.31, 6.4, 2.64], "Hf36": [1.94, 3.85, 2.22], "Hf40": [1.57, 2.7, 10.51], "O43": [1.65, 0.14, 9.65], "O44": [5.91, 7.07, 2.95], "O46": [3.99, 5.7, 7.57], "O49": [1.01, 3.02, 8.49], "O54": [7.15, 6.55, 5.08], "O55": [9.86, 6.44, 0.57], "O59": [2.85, 2.29, 1.19], "O61": [4.94, 2.75, 7.32], "O63": [2.9, 10.8, 4.82], "O64": [8.79, 2.7, 5.05], "O65": [6.66, 4.27, 6.37], "O68": [0.94, 2.2, 3.29], "O72": [2.99, 8.85, 6.69], "O74": [4.19, 8.37, 9.06], "O75": [5.18, 10.31, 7.63], "O77": [8.18, 0.85, 10.59], "O78": [5.1, 0.73, 5.4], "O84": [10.29, 3.92, 10.24], "O85": [3.46, 2.57, 9.64], "O87": [5.58, 1.45, 9.4], "O89": [-0.17, -0.22, 3.72], "O90": [10.91, 1.66, 0.51], "O94": [8.73, 0.44, 5.57], "O98": [2.65, 1.18, 7.3], "O99": [10.49, 8.18, 3.77], "O106": [6.05, 8.35, 6.37], "O107": [9.97, 0.73, 8.27], "O109": [10.4, 4.36, 1.74], "O110": [9.0, 5.33, 3.85], "O111": [4.7, 9.01, 4.5], "Zr112": [6.77, -0.17, 6.29]}}]}